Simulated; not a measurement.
{"material": "amorphous Fe₇₆B₁₂Hf₁₂", "nominal_atomic_percent": {"B": 12.0, "Fe": 76.0, "Hf": 12.0}, "how_its_cells_were_made": "The learned potential PET-OMat-S 1.0 cooled 4 melts of about 100 atoms (starting temperature 3500 to 4100 K) at 97 to 110 K/ps, with its pressure corrected to DFT's, to 45% of their starting temperature, and then to 300 K in a few ps. VASP, in r²SCAN at one k-point, with collinear spin from a ferromagnetic start, then relaxed each glass's atoms and volume at 0 K. So fast a quench leaves more disorder than a real glass has, and the composition may really crystallise or unmix.", "cell": "Number 1 of 4. One cell's values scatter about the glass's.", "atoms_in_the_cell": {"B": 12, "Fe": 76, "Hf": 12}, "structure": {"method": "A learned potential's quench, relaxed in r²SCAN by VASP.", "cubic_cell_side_angstrom": 10.685, "positions_angstrom": {"B": [[9.48, 9.94, 0.04], [5.71, 6.4, 0.27], [9.24, 2.35, 8.37], [6.53, 9.28, 7.73], [8.94, 4.14, 6.08], [6.01, 3.45, 8.22], [0.68, 2.35, 0.84], [0.24, 5.14, 2.49], [4.8, 4.13, 9.3], [2.76, 9.73, 3.42], [10.41, 9.37, 5.96], [7.22, 8.75, 6.15]], "Fe": [[1.55, 0.72, 2.65], [7.01, 2.38, 1.82], [9.22, 0.55, 9.25], [3.03, 4.01, 5.19], [6.64, 5.08, 9.7], [5.16, 5.1, 5.33], [6.42, 8.89, 1.28], [5.28, 7.72, 6.9], [8.21, 7.09, 3.05], [5.82, 5.49, 7.55], [5.5, 7.94, 9.39], [6.75, 4.76, 1.34], [0.45, 1.91, 9.54], [4.36, 2.13, 8.5], [6.92, 5.07, 3.63], [9.33, 5.56, 9.6], [3.55, 10.15, 1.65], [10.62, 7.85, 7.65], [6.63, 1.24, 4.77], [2.06, 0.76, 0.31], [2.37, 7.74, 3.42], [7.53, 9.32, 9.71], [10.12, 0.71, 1.31], [5.88, 2.69, 10.41], [5.79, 0.35, 2.46], [1.58, 5.42, 6.97], [0.57, 9.94, 9.41], [4.73, 8.82, 3.39], [3.39, 8.96, 5.47], [3.74, 4.54, 7.5], [3.99, 6.05, 9.52], [3.32, 6.55, 5.51], [0.01, 3.86, 8.21], [3.9, 0.63, 4.05], [8.31, 0.45, 2.9], [0.3, 4.38, 0.51], [10.33, 1.15, 4.31], [4.38, 9.85, 7.84], [9.7, 5.34, 4.4], [1.87, 6.01, 1.56], [3.06, 7.47, 7.76], [3.88, 5.72, 3.25], [10.51, 2.97, 2.65], [10.66, 7.17, 3.16], [10.02, 9.42, 3.71], [8.95, 4.91, 2.03], [9.66, 8.16, 9.81], [1.47, 5.47, 4.19], [1.97, 1.94, 4.81], [4.69, 2.34, 6.12], [7.21, 9.21, 3.83], [8.89, 9.56, 7.57], [2.5, 0.7, 8.71], [5.64, 10.06, 5.7], [2.13, 2.79, 7.27], [3.12, 0.59, 6.4], [7.63, 0.49, 0.44], [0.96, 7.63, 5.48], [10.12, 6.64, 0.96], [1.76, 9.38, 7.25], [0.26, 3.48, 5.53], [5.88, 6.8, 2.39], [8.86, 8.87, 1.57], [2.83, 9.11, 9.68], [9.0, 7.85, 5.45], [9.92, 5.77, 6.82], [4.11, 1.88, 1.25], [8.81, 2.13, 6.42], [7.74, 6.94, 0.3], [8.52, 10.55, 5.47], [1.4, 10.19, 4.84], [6.77, 3.46, 6.09], [6.06, 7.33, 4.75], [8.09, 4.11, 8.03], [4.42, 4.66, 0.89], [7.65, 5.75, 5.75]], "Hf": [[1.26, 6.63, 9.6], [2.27, 3.46, 2.48], [2.51, 3.5, 9.98], [7.81, 7.13, 8.05], [0.27, 0.91, 7.03], [5.06, 10.68, 10.27], [6.9, 1.14, 7.94], [3.81, 7.63, 0.99], [0.97, 8.97, 1.29], [8.81, 3.02, 10.64], [5.13, 3.12, 3.5], [8.39, 3.02, 3.99]]}}, "density": {"method": "The volume that VASP's r²SCAN gave after the learned potential's quench.", "known_error": "Against 31 measured amorphous metals it was 3% high on average, and its root-mean-square error in a change was 9%.", "g_per_cm3": 8.87}}